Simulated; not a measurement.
{"formula": "Zr2Ti4Zn3C3", "space_group": "C2/c", "property": "plasma frequency and Fermi velocity", "method": {"name": "r²SCAN", "program": "The DFT code and BoltzTraP2 26.3.1", "known_error": "In our tests on 28 metals, its plasma frequencies missed the measured ones by 13% in the median and were mostly too high, most of all in the magnets Fe and FeSn, at 1.7 and 2.6 times the measured."}, "notes": ["BoltzTraP2 interpolated the bands from 1214 irreducible k-points. The sums over the Fermi surface are at 300 K, without spin–orbit coupling. The plasma frequency is Drude's, unscreened. All electrons are taken to have one mean free path λ, which isn't calculated. Correlations that make electrons heavier are left out."], "values": {"plasma_frequency_eV": 2.42, "rms_fermi_velocity_1e5_m_per_s": 2.41, "resistivity_times_mean_free_path_1e-16_ohm_m2": 23.3, "lowest_plasma_frequency_eV": 1.5, "highest_plasma_frequency_eV": 2.82, "resistivity_times_mean_free_path_along_best_axis_1e-16_ohm_m2": 18.3, "resistivity_times_mean_free_path_along_worst_axis_1e-16_ohm_m2": 47.6}, "structure": {"cell": {"a": 9.338, "b": 5.392, "c": 13.959, "beta": 103.3}, "sites": [["Zr", "8f", 0.0448, 0.0818, 0.8936], ["Ti", "8f", 0.1105, 0.4116, 0.08], ["Ti", "8f", 0.2252, 0.4189, 0.42], ["Zn", "4e", 0, 0.4317, 0.25], ["Zn", "8f", 0.2412, 0.1568, 0.2498], ["C", "4c", 0.25, 0.25, 0], ["C", "8f", 0.0843, 0.2528, 0.4999]], "relaxed_in": "r²SCAN", "starting_structure": "a calculated one from the Open Quantum Materials Database"}, "ground_state": {"method": "r²SCAN", "program": "dft", "energy_above_hull_meV_per_atom": 2, "magnetic_order": "none"}, "notes_on_the_results": {"notes": ["The plasma frequency is 2.82 eV along a, 2.70 along b and 1.50 normal to the ab plane, with a root mean square of 2.42. On their own k-mesh, these sums have 0.55 states per eV and atom at the Fermi level.", "The resistivity times λ is 18.3 × 10⁻¹⁶ Ω m² along a, 18.8 along b and 47.6 normal to the ab plane, with a harmonic mean of 23.3."]}, "run_times": {"this_property": ["r²SCAN single point with band energies, 8 runs (24 atoms, 144 k-points): from 25 s (bands at 70 k-points) to 79 s (bands at 468 k-points) on 16 vCPUs (AMD EPYC), summing to 8.0 min.", "BoltzTraP2, band interpolation and Boltzmann transport, 4 runs (24 atoms, 9 bands): from 3 s (70 irreducible k-points) to 8 s (1,214 irreducible k-points) on 4 vCPUs (AMD EPYC), summing to 18 s.", "Together these used 2.2 vCPU-hours."]}}